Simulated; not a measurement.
{"formula": "Sr3Co2CmO8", "space_group": "Cm", "property": "magnetic ground state among collinear orders", "method": {"name": "r²SCAN+U (U = 2.3 eV on Co)", "program": "dft", "known_error": "On oxides and halides with a U in our tests, it told rightly whether a magnet has a net moment or is an antiferromagnet in 158 of 184, missed measured ordered moments by 0.3 μB on average, and gave an order to 10 of 11 that really have none."}, "notes": ["The moments are spins alone, and a site's is that within a sphere whose radius is about 0.4 of its atom's shortest bond.", "A label such as Co2 counts that element's sites, in the structure's order.", "The values with spin–orbit coupling rest on a further run, with no atom moved and the spins started along c. All the others leave it out.", "The polarisation is averaged over about 0.1 eV.", "Nearly all the compounds of Cm from which the hull is built are copies of like elements' compounds, so a missing competing phase is likelier than usual.", "With a U, an order of the d orbitals can distort a crystal far more than it really does."], "caution": "Some of these results are doubtful; see the notes after them.", "structure": {"cell": {"a": 12.217, "b": 5.383, "c": 5.416, "beta": 90.1}, "sites": [["Sr", "2a", 0, 0, 0], ["Sr", "2a", 0.2123, 0, 0.5012], ["Sr", "2a", 0.4963, 0, 0.5061], ["Co", "2a", 0.3578, 0, 0.0011], ["Co", "2a", 0.8569, 0, 0.5023], ["Cm", "2a", 0.7192, 0, 0.0177], ["O", "2a", 0.0122, 0, 0.5126], ["O", "2a", 0.1987, 0, 0.0118], ["O", "2a", 0.5256, 0, 0.9928], ["O", "2a", 0.6966, 0, 0.4748], ["O", "4b", 0.3471, 0.2568, 0.7595], ["O", "4b", 0.3561, 0.2538, 0.247]], "relaxed_in": "r²SCAN+U (U = 2.3 eV on Co)", "starting_structure": "a guess, made by putting other elements into another crystal's structure, with its cell estimated from like compounds, by learned potentials and a fit to DFT's volumes"}, "values": {"magnetic_order": "ferromagnetic", "kind_of_order_is_decided_in_this_method": true, "net_moment_μB_per_formula_unit": 10.0, "magnetisation_T": 0.65, "site_moments_μB": {"Co2": 1.63, "Co1": 1.71, "Cm": 6.41, "O1": -0.07, "O4": -0.06, "O2": -0.12, "O3": -0.06, "O5": -0.06, "O6": -0.06}, "spin_polarisation_at_fermi_level_percent": 100, "whole_band_gap_of_the_insulating_spin_eV": 2.28, "with_spin_orbit": {"sizes_of_spin_moments_μB": {"Co": 1.68, "Cm": 6.21}, "net_spin_moment_μB_per_formula_unit": 9.83}, "without_it_on_the_same_k_points": {"sizes_of_spin_moments_μB": {"Co": 1.67, "Cm": 6.41}, "net_spin_moment_μB_per_formula_unit": 10.0}, "list_of_orders": [{"order": "parallel spins", "energy_meV_per_magnetic_atom": 0}, {"order": "spins opposed in all of the Cm–Co2 pairs at 3.11 Å, none of the Co1–Co2 pairs at 3.82 Å, none of the Cm–Co1 pairs at 4.42 Å and none of the Cm–Cm pairs at 5.38 Å", "energy_meV_per_magnetic_atom": 4.7}, {"order": "spins opposed in none of the Cm–Co2 pairs at 3.11 Å, none of the Co1–Co2 pairs at 3.82 Å, all of the Cm–Co1 pairs at 4.42 Å and none of the Cm–Cm pairs at 5.38 Å", "energy_meV_per_magnetic_atom": 4.8}, {"order": "Cm opposed to Co (spins opposed in all of the Cm–Co2 pairs at 3.11 Å, none of the Co1–Co2 pairs at 3.82 Å, all of the Cm–Co1 pairs at 4.42 Å and none of the Cm–Cm pairs at 5.38 Å)", "energy_meV_per_magnetic_atom": 8.2}]}, "ground_state": {"method": "r²SCAN+U", "program": "dft", "energy_above_hull_meV_per_atom": 19}, "notes_on_the_results": {"notes": ["By their coarse meshes of k-points, the list's energies can be several meV off.", "The crystal's relaxation began in space group Amm2 with 14 atoms in the primitive cell, and didn't keep that symmetry.", "Two compounds that might be among its lowest competing phases, Co₃Cm₄O₁₀ (structure by analogy, space group P2_1/c, with 68 atoms in its primitive cell) and SrCo₂Cm₂O₇ (structure by analogy, space group P4_2/mnm, with 48 atoms in its primitive cell), went uncalculated, so the energy above the hull may be too low.", "The pairs that O bridges at over 140° are Co–O–Co at 3.82 Å (172 to 178°); Cm–O–Co at 4.42 Å (175°); and Cm–O–Cm at 5.38 Å (169°) and 5.42 Å (168°).", "This is the lowest state found from 35 collinear starts. The list's distances and energies, per Co or Cm atom, are from rougher runs with fewer k-points, on the structure relaxed from parallel spins. With the full k-points, and relaxed only where that promised a gain, the best other state lies 5.0 meV per Co or Cm atom higher. The list leaves out further states, from +66 up.", "The electrons with a U may settle in several states, and this is the lowest that a search found in this cell. The orbitals with a U have less symmetry than the starting structure, and the atoms were free to follow.", "It is a half-metal, with its gap in the minority spin.", "The crystal comes out as a metal with its U, which suits insulators: a U favours moments, and an order of charges or orbitals that would open a gap can be missed.", "Spin–orbit coupling takes the ground state's density of states at the Fermi level from 0.06 to 0.08 per eV per atom."]}}